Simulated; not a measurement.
{"formula": "CsGaSe3", "space_group": "P2_1/c", "property": "point defect", "of": {"defect": "interstitial H"}, "method": {"name": "HSE06 supercell at one k-point, with the atoms held where r²SCAN+rVV10 left them after a search in PBEsol, and corrected for its size", "program": "VASP 6.6.1, with our DFT code for the band gap and the permittivities, and pydefect 0.10.1 for the correction", "known_error": "This sort of defect wasn't checked systematically, but donors' levels deeper than 0.1 eV were 0.3 eV from measured ones on average, and anion vacancies' 0.5 eV; it binds localised holes less deeply than our study in r²SCAN, by up to 2 eV in the widest gaps."}, "notes": ["Charges from +1 to −1 were calculated, in a supercell of 60 atoms whose images lie 11.4 Å apart. There, at one mean-value k-point, away from Γ, VASP relaxed eleven defect structures with PBEsol, and then, with r²SCAN+rVV10, the best at each charge that the defect held. A relaxation stops, often at its first step in the second functional, once it is predicted to gain under 4 meV more in the first or 8 meV in the second, and that gain is counted. One that runs out of steps may have up to 50 meV left. The size correction (after Kumagai and Oba) uses a static permittivity of 6.8 to 10.6 by axis.", "Only its likeliest places were calculated, so a lower one may have been missed. Only the nearest neighbours are listed, so longer bonds may be left out.", "The remaining notes are on the crystal's structure and ground state.", "The gap in r²SCAN+rVV10 is typically 20 to 30% too narrow, by our tests."], "caution": "Some of these results are doubtful; see the notes after them.", "structure": {"cell": {"a": 7.633, "b": 12.934, "c": 6.677, "beta": 105.87}, "sites": [["Cs", "4e", 0.2432, 0.0803, 0.2081], ["Ga", "4e", 0.321, 0.7268, 0.3588], ["Se", "4e", 0.0508, 0.6757, 0.8632], ["Se", "4e", 0.2112, 0.5747, 0.153], ["Se", "4e", 0.5025, 0.6702, 0.6908]], "relaxed_in": "r²SCAN+rVV10", "starting_structure": "a measured one from the Crystallography Open Database"}, "values": {"host_band_gap_eV": 2.73, "stable_charges": [1, -1], "transition_levels": [{"charges": "+1/-1", "above_valence_band_eV": 1.0, "below_conduction_band_eV": 1.73}]}, "ground_state": {"method": "r²SCAN+rVV10", "program": "our DFT code", "energy_above_hull_meV_per_atom": 5, "magnetic_order": "none"}, "notes_on_the_results": {"notes": ["VASP then ran HSE06 on four of the defect's structures and on the perfect cell, with the atoms held. Those are the states that were stable in r²SCAN or might become so, and the hybrid hasn't tested any other charge. The valence-band top is the perfect cell's highest level, moved by r²SCAN's step from its k-point to the true top, and the gap of 2.7 eV is HSE06's by our DFT code.", "As the Fermi level rises through the gap, the defect's charge goes from +1 to −1. (+1/−1) lies 1.00 eV above the valence-band top and 1.73 eV below the conduction-band bottom. It takes more than one electron at once (negative U), and there the charge 0 lies 0.11 eV higher.", "Counting from the valence-band top, the study from r²SCAN+rVV10's energies, in the same gap, has (+1/0) unsettled at 0.67 eV; (0/−1) at 1.11 eV. That study's energy at a charge of 0 isn't plain r²SCAN's, whose self-interaction tends to spread a carrier. The trapped hole's energy is taken from its orbital, as calculated in the same structure without that carrier.", "At a charge of +1, it has 1 Se at 1.48 Å. At a charge of −1, it has 1 Se at 1.48 Å.", "With self-interaction taken out, the study in r²SCAN traps a hole 1.11 eV from the valence-band top, at a charge of 0. Methods can differ by half an eV or more on such a carrier, even on one structure.", "HSE06 often makes so wide a gap too narrow, by a few tenths of an eV or, in the widest, by over 2 eV, so levels may lie further from one edge or both than is given, and one just inside the true gap may be missed."]}, "run_times": {"this_property": ["Our DFT code, r²SCAN single point (20 atoms, 20 k-points): 20 s on 4 vCPUs (AMD EPYC).", "Our DFT code, r²SCAN single point (20 atoms, 60 k-points): 9 s on 16 vCPUs (AMD EPYC).", "Our DFT code, r²SCAN single point with band energies, 4 runs (20 atoms): from 15 s (20 k-points, bands at 27 k-points) to 37 s (40 k-points, bands at 4 k-points) on 16 vCPUs, summing to 91 s.", "Our DFT code, HSE06 single point with band energies (20 atoms, 18 k-points, bands at 3 k-points): 3.3 min on 32 vCPUs (Intel Xeon).", "Our DFT code, r²SCAN DFPT Γ-point phonons, permittivity and Born charges with their ground state (20 atoms, 32 k-points, further k-points of its own for the field's response): 3.2 min on 16 vCPUs (Intel Xeon).", "pydefect, finite-size charge corrections, 21 runs: 2 to 4 s each on 4 vCPUs, summing to 55 s.", "Its runs, timed or not, include those on the perfect crystal, and the semilocal search for the defect's structures."]}}